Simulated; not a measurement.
{"formula": "Al11O15N", "space_group": "P1", "property": "surface energy and band edges", "of": {"face": "(0 1 -1)", "terminations": ["Al, with 2 Al at 0.50 Å and 8 O at 1.12 Å beneath it as cut", "Al, with 2 Al at 0.48 Å and O7N at 1.09 Å beneath it as cut"]}, "method": {"name": "r²SCAN on a slab, with HSE06 for the band edges that are marked so", "program": "dft", "known_error": "We haven't tested such a face's values against measurement."}, "notes": ["The cut parts a slightly buckled plane of atoms, and a face that ends in the whole plane can have very different values.", "The cut breaks 16.6 Al–O (1.75 to 2.07 Å) and 1.8 Al–N (1.92 Å) bonds per nm², for the two new faces together.", "The slab's two sides differ, so its energy and stress are their means, and any pair of numbers is in the order of the terminations.", "The slab is bare and stoichiometric. A learned potential (PET-OMat) chose its cut and starting positions, from which r²SCAN relaxed it, with its middle held. A reconstruction may have been missed.", "The remaining notes are on the crystal's structure and ground state.", "The gap in r²SCAN is typically 20 to 30% too narrow, by our tests."], "caution": "Some of these results are doubtful; see the notes after them.", "structure": {"cell": {"a": 5.58, "b": 5.642, "c": 7.872, "alpha": 89.85, "beta": 88.84, "gamma": 89.77}, "sites": [["Al", "1a", 0, 0, 0], ["Al", "1a", 0.0009, 0.4875, 0.0002], ["Al", "1a", 0.0145, 0.2455, 0.6168], ["Al", "1a", 0.0311, 0.7396, 0.3555], ["Al", "1a", 0.2668, 0.2421, 0.2382], ["Al", "1a", 0.2721, 0.7498, 0.7372], ["Al", "1a", 0.5007, 0.745, 0.1191], ["Al", "1a", 0.5196, 0.236, 0.8568], ["Al", "1a", 0.5343, 0.002, 0.4844], ["Al", "1a", 0.5328, 0.4884, 0.4743], ["Al", "1a", 0.7596, 0.7499, 0.738], ["O", "1a", 0.0163, 0.9745, 0.7453], ["O", "1a", 0.0171, 0.5157, 0.7461], ["O", "1a", 0.035, 0.4869, 0.2278], ["O", "1a", 0.0365, 0.9951, 0.2283], ["O", "1a", 0.242, 0.7405, 0.978], ["O", "1a", 0.2484, 0.2436, 0.9927], ["O", "1a", 0.2812, 0.2465, 0.4818], ["O", "1a", 0.283, 0.7342, 0.4968], ["O", "1a", 0.497, 0.4889, 0.245], ["O", "1a", 0.4975, 0.9958, 0.2508], ["O", "1a", 0.5161, 0.5079, 0.7297], ["O", "1a", 0.7531, 0.2488, 0.4987], ["O", "1a", 0.7619, 0.7383, 0.4896], ["O", "1a", 0.7754, 0.7425, 0.9853], ["O", "1a", 0.7877, 0.2458, 0.972], ["N", "1a", 0.5149, 0.9737, 0.727]], "relaxed_in": "r²SCAN", "starting_structure": "a calculated one from the Materials Project", "slab": {"atoms": 135, "thickness_A": 22.9, "surface_cell": {"a": 5.58, "b": 9.7, "gamma": 91.1}}}, "values": {"mean_surface_energy_J_per_m2": 1.87, "ionisation_energy_eV": null, "electron_affinity_eV": null, "mean_tensile_surface_stress_averaged_over_directions_N_per_m": -1.6, "outer_atoms_move_out_from_slab_middle_A": [{"Al": -2.12}, {"Al": -0.2}]}, "ground_state": {"method": "r²SCAN", "program": "dft", "energy_above_hull_meV_per_atom": 53, "magnetic_order": "none"}, "notes_on_the_results": {"notes": ["Once relaxed, the slab seems to have an electric field inside, which tilts its levels from one face to the other. So its levels are unreliable, and aren't given as values.", "Relaxing forms new Al–O bonds of 1.75 Å in place of severed ones.", "It moves O atoms by up to 2.6 Å, so the values are of a face that has rearranged, and may no longer end as it was cut.", "The slab has a gap of at most 1.1 eV, because its faces have states of their own or charge passes between them. Moments or a larger reconstruction could widen the gap and lower the energy."]}, "run_times": {"this_property": ["The learned potential PET-OMat, first guess at the structure, which DFT may not use (27 atoms): 16 s on 4 vCPUs (AMD EPYC).", "The learned potential PET-OMat, screening and relaxations of candidate slabs, 6 runs (at most 128 atoms): from 1.8 min (1 face) to 9.5 min (16 faces) on 16 vCPUs (AMD EPYC), summing to 22 min.", "r²SCAN single point, 28 runs: from 10 s (27 atoms, 4×4×4 k-mesh) to 5.4 min (135 atoms, 60 k-points, cell with vacuum) on 16 vCPUs, summing to 44 min.", "r²SCAN single point (27 atoms, 900 k-points): 1.8 min on 16 vCPUs (AMD EPYC).", "r²SCAN single point (81 atoms, 16 k-points, cell with vacuum): 4 s on one H100 GPU.", "r²SCAN single point (27 atoms, 144 k-points): 31 s on 4 vCPUs (AMD EPYC 9R45).", "r²SCAN relaxation in a fixed cell, 4 runs (cell with vacuum): from 29 s (81 atoms, 6 k-points, 6 steps) to 2.7 min (135 atoms, 25 k-points, 3 steps) on 16 vCPUs (AMD EPYC), summing to 5.7 min.", "r²SCAN single point with band energies (135 atoms, 12 k-points, bands at 22 k-points, cell with vacuum): 2.0 min on 16 vCPUs (AMD EPYC).", "r²SCAN single point with band energies, 2 runs (27 atoms, bands at 1 k-point): 14 s (24 k-points) and 22 s (36 k-points) on 4 vCPUs (AMD EPYC).", "HSE06 single point with band energies (27 atoms, 24 k-points, bands at 1 k-point): 14 s on 16 vCPUs (AMD EPYC).", "HSE06 single point, 2 runs (81 atoms, cell with vacuum): 79 s (6 k-points) and 1.9 min (9 k-points) on 16 vCPUs (AMD EPYC).", "r²SCAN relaxation in a fixed cell (81 atoms, 9 k-points, cell with vacuum, 12 steps): 7 s on one H100 GPU.", "Together these used 21 vCPU-hours and 11 s of an H100.", "These runs were for 6 cuts of its faces together."]}}